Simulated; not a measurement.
{"series": "infrared bands: dissociative adsorption, as the crystal changes (reaction: SiH₄(g) → SiH₃* + H*; face: (001)-2×1; cover of the other sites: none; site: the two atoms of one dimer)", "what_changes": "the crystal", "about": "These values are gathered from the members' own records, and the series may have further members that aren't given here. A pair of members is compared in the methods that have both. The methods disagree on it if two put it in opposite orders, each by more than any stated margin, and it's otherwise too close to tell if one is within that margin. Signs are counted likewise. A percentage is null where the mean size is within the margin. Agreement between methods doesn't show that they're right.", "quantities": [{"quantity": "the harmonic wavenumber of the mean M–H stretch of MH₃, after the step, in cm⁻¹", "methods_and_checks": ["Plane-wave PAW DFT on slabs in VASP 6.6.1, with each method's force constants at its own minimum, for the atoms around the named group alone. In the quantity's name, M stands for an added group's central atom, A for one of the face's own atoms other than C, N, O or a chalcogen, and Hal for a halogen. A mean is over r²SCAN+rVV10's modes of that motion, by our code's assignment, whatever their phase or intensity, so neither it nor a highest mode need be where a member's band peaks. The other methods' modes are matched to those. Anharmonicity, which these values lack, lowers a stretch of H by about 4%, or more if it's hydrogen-bonded. Against 31 measured bands of groups on semiconductors, r²SCAN+rVV10's wavenumbers (with anharmonicity for stretches of H, and otherwise harmonic) are a median 0.6% off, or 12 cm⁻¹, with 12 too high. 30 are within 6%, and the worst is 7% off. Of 23 differences of 20 cm⁻¹ or more between like bands, 23 have the right sign, and their median error is 30%. That passed our marks, which were a median of 2.5%, nine in ten within 6%, four signs in five, and differences to 50%."], "members": [{"member": "Si, at the two atoms of one dimer (bare Si and bare Si)", "note": "Here it's the mean Si–H stretch of SiH₃ on Si.", "r²SCAN+rVV10": 2205.0, "rev-vdW-DF2": 2132.0, "PBEsol": 2142.0}, {"member": "Si₀.₂₅Ge₀.₇₅, at the two atoms of one dimer (bare Si and bare Si)", "note": "Here it's the mean Si–H stretch of SiH₃ on Si.", "r²SCAN+rVV10": 2200.0, "rev-vdW-DF2": 2126.0, "PBEsol": 2138.0}, {"member": "Si₀.₅Ge₀.₅, at the two atoms of one dimer (bare Si and bare Si)", "note": "Here it's the mean Si–H stretch of SiH₃ on Si.", "r²SCAN+rVV10": 2204.0, "rev-vdW-DF2": 2131.0, "PBEsol": 2140.0}, {"member": "Si₀.₇₅Ge₀.₂₅, at the two atoms of one dimer (bare Si and bare Si)", "note": "Here it's the mean Si–H stretch of SiH₃ on Si.", "r²SCAN+rVV10": 2204.0, "rev-vdW-DF2": 2132.0, "PBEsol": 2139.0}], "agreement": {"margin": 10.0, "all methods": {"on_each_member's_sign": {"agree": 4, "disagree": 0}, "on_each_pair's_order": {"agree": 0, "disagree": 0, "too_close_to_tell": 6}}, "rev-vdW-DF2 against r²SCAN+rVV10": {"on_each_member's_sign": {"agree": 4, "disagree": 0}, "on_each_pair's_order": {"agree": 0, "disagree": 0, "too_close_to_tell": 6}, "mean_difference": -73.0, "mean_absolute_difference_as_percent_of_the_mean_size": 3.3, "mean_absolute_difference_in_changes_between_members_as_percent_of_their_mean_size": null}, "PBEsol against r²SCAN+rVV10": {"on_each_member's_sign": {"agree": 4, "disagree": 0}, "on_each_pair's_order": {"agree": 0, "disagree": 0, "too_close_to_tell": 6}, "mean_difference": -63.5, "mean_absolute_difference_as_percent_of_the_mean_size": 2.9, "mean_absolute_difference_in_changes_between_members_as_percent_of_their_mean_size": null}}}, {"quantity": "the harmonic wavenumber of the mean A–H stretch of AH, after the step, in cm⁻¹", "methods_and_checks": ["Plane-wave PAW DFT on slabs in VASP 6.6.1, with each method's force constants at its own minimum, for the atoms around the named group alone. In the quantity's name, M stands for an added group's central atom, A for one of the face's own atoms other than C, N, O or a chalcogen, and Hal for a halogen. A mean is over r²SCAN+rVV10's modes of that motion, by our code's assignment, whatever their phase or intensity, so neither it nor a highest mode need be where a member's band peaks. The other methods' modes are matched to those. Anharmonicity, which these values lack, lowers a stretch of H by about 4%, or more if it's hydrogen-bonded. Against 31 measured bands of groups on semiconductors, r²SCAN+rVV10's wavenumbers (with anharmonicity for stretches of H, and otherwise harmonic) are a median 0.6% off, or 12 cm⁻¹, with 12 too high. 30 are within 6%, and the worst is 7% off. Of 23 differences of 20 cm⁻¹ or more between like bands, 23 have the right sign, and their median error is 30%. That passed our marks, which were a median of 2.5%, nine in ten within 6%, four signs in five, and differences to 50%."], "members": [{"member": "Si, at the two atoms of one dimer (bare Si and bare Si)", "note": "Here it's the mean Si–H stretch of SiH on three Si.", "r²SCAN+rVV10": 2158.0, "rev-vdW-DF2": 2075.0, "PBEsol": 2087.0}, {"member": "Si₀.₂₅Ge₀.₇₅, at the two atoms of one dimer (bare Si and bare Si)", "note": "Here it's the mean Si–H stretch of SiH on two Ge and Si.", "r²SCAN+rVV10": 2152.0, "rev-vdW-DF2": 2065.0, "PBEsol": 2082.0}, {"member": "Si₀.₅Ge₀.₅, at the two atoms of one dimer (bare Si and bare Si)", "note": "Here it's the mean Si–H stretch of SiH on two Ge and Si.", "r²SCAN+rVV10": 2154.0, "rev-vdW-DF2": 2069.0, "PBEsol": 2084.0}, {"member": "Si₀.₇₅Ge₀.₂₅, at the two atoms of one dimer (bare Si and bare Si)", "note": "Here it's the mean Si–H stretch of SiH on Ge and two Si.", "r²SCAN+rVV10": 2156.0, "rev-vdW-DF2": 2074.0, "PBEsol": 2086.0}], "agreement": {"margin": 10.0, "all methods": {"on_each_member's_sign": {"agree": 4, "disagree": 0}, "on_each_pair's_order": {"agree": 0, "disagree": 0, "too_close_to_tell": 6}}, "rev-vdW-DF2 against r²SCAN+rVV10": {"on_each_member's_sign": {"agree": 4, "disagree": 0}, "on_each_pair's_order": {"agree": 0, "disagree": 0, "too_close_to_tell": 6}, "mean_difference": -84.2, "mean_absolute_difference_as_percent_of_the_mean_size": 3.9, "mean_absolute_difference_in_changes_between_members_as_percent_of_their_mean_size": null}, "PBEsol against r²SCAN+rVV10": {"on_each_member's_sign": {"agree": 4, "disagree": 0}, "on_each_pair's_order": {"agree": 0, "disagree": 0, "too_close_to_tell": 6}, "mean_difference": -70.2, "mean_absolute_difference_as_percent_of_the_mean_size": 3.3, "mean_absolute_difference_in_changes_between_members_as_percent_of_their_mean_size": null}}}, {"quantity": "the harmonic wavenumber of the mean umbrella of MH₃, after the step, in cm⁻¹", "methods_and_checks": ["Plane-wave PAW DFT on slabs in VASP 6.6.1, with each method's force constants at its own minimum, for the atoms around the named group alone. In the quantity's name, M stands for an added group's central atom, A for one of the face's own atoms other than C, N, O or a chalcogen, and Hal for a halogen. A mean is over r²SCAN+rVV10's modes of that motion, by our code's assignment, whatever their phase or intensity, so neither it nor a highest mode need be where a member's band peaks. The other methods' modes are matched to those. Anharmonicity, which these values lack, lowers a stretch of H by about 4%, or more if it's hydrogen-bonded. Against 31 measured bands of groups on semiconductors, r²SCAN+rVV10's wavenumbers (with anharmonicity for stretches of H, and otherwise harmonic) are a median 0.6% off, or 12 cm⁻¹, with 12 too high. 30 are within 6%, and the worst is 7% off. Of 23 differences of 20 cm⁻¹ or more between like bands, 23 have the right sign, and their median error is 30%. That passed our marks, which were a median of 2.5%, nine in ten within 6%, four signs in five, and differences to 50%."], "members": [{"member": "Si, at the two atoms of one dimer (bare Si and bare Si)", "note": "Here it's the mean umbrella of SiH₃ on Si.", "r²SCAN+rVV10": 858.0, "rev-vdW-DF2": 829.0, "PBEsol": 804.0}, {"member": "Si₀.₂₅Ge₀.₇₅, at the two atoms of one dimer (bare Si and bare Si)", "note": "Here it's the mean umbrella of SiH₃ on Si.", "r²SCAN+rVV10": 857.0, "rev-vdW-DF2": 830.0, "PBEsol": 805.0}, {"member": "Si₀.₅Ge₀.₅, at the two atoms of one dimer (bare Si and bare Si)", "note": "Here it's the mean umbrella of SiH₃ on Si.", "r²SCAN+rVV10": 858.0, "rev-vdW-DF2": 830.0, "PBEsol": 805.0}, {"member": "Si₀.₇₅Ge₀.₂₅, at the two atoms of one dimer (bare Si and bare Si)", "note": "Here it's the mean umbrella of SiH₃ on Si.", "r²SCAN+rVV10": 856.0, "rev-vdW-DF2": 828.0, "PBEsol": 805.0}], "agreement": {"margin": 10.0, "all methods": {"on_each_member's_sign": {"agree": 4, "disagree": 0}, "on_each_pair's_order": {"agree": 0, "disagree": 0, "too_close_to_tell": 6}}, "rev-vdW-DF2 against r²SCAN+rVV10": {"on_each_member's_sign": {"agree": 4, "disagree": 0}, "on_each_pair's_order": {"agree": 0, "disagree": 0, "too_close_to_tell": 6}, "mean_difference": -28.0, "mean_absolute_difference_as_percent_of_the_mean_size": 3.3, "mean_absolute_difference_in_changes_between_members_as_percent_of_their_mean_size": null}, "PBEsol against r²SCAN+rVV10": {"on_each_member's_sign": {"agree": 4, "disagree": 0}, "on_each_pair's_order": {"agree": 0, "disagree": 0, "too_close_to_tell": 6}, "mean_difference": -52.5, "mean_absolute_difference_as_percent_of_the_mean_size": 6.1, "mean_absolute_difference_in_changes_between_members_as_percent_of_their_mean_size": null}}}, {"quantity": "the harmonic wavenumber of the highest heavy-atom stretch of MH₃, after the step, in cm⁻¹", "methods_and_checks": ["Plane-wave PAW DFT on slabs in VASP 6.6.1, with each method's force constants at its own minimum, for the atoms around the named group alone. In the quantity's name, M stands for an added group's central atom, A for one of the face's own atoms other than C, N, O or a chalcogen, and Hal for a halogen. A mean is over r²SCAN+rVV10's modes of that motion, by our code's assignment, whatever their phase or intensity, so neither it nor a highest mode need be where a member's band peaks. The other methods' modes are matched to those. Anharmonicity, which these values lack, lowers a stretch of H by about 4%, or more if it's hydrogen-bonded. Against 31 measured bands of groups on semiconductors, r²SCAN+rVV10's wavenumbers (with anharmonicity for stretches of H, and otherwise harmonic) are a median 0.6% off, or 12 cm⁻¹, with 12 too high. 30 are within 6%, and the worst is 7% off. Of 23 differences of 20 cm⁻¹ or more between like bands, 23 have the right sign, and their median error is 30%. That passed our marks, which were a median of 2.5%, nine in ten within 6%, four signs in five, and differences to 50%."], "members": [{"member": "Si, at the two atoms of one dimer (bare Si and bare Si)", "note": "Here it's the highest heavy-atom stretch of SiH₃ on Si.", "r²SCAN+rVV10": 467.0, "rev-vdW-DF2": 452.0, "PBEsol": 453.0}, {"member": "Si₀.₂₅Ge₀.₇₅, at the two atoms of one dimer (bare Si and bare Si)", "note": "Here it's the highest heavy-atom stretch of SiH₃ on Si.", "r²SCAN+rVV10": 466.0, "rev-vdW-DF2": 450.0, "PBEsol": 451.0}, {"member": "Si₀.₅Ge₀.₅, at the two atoms of one dimer (bare Si and bare Si)", "note": "Here it's the highest heavy-atom stretch of SiH₃ on Si.", "r²SCAN+rVV10": 466.0, "rev-vdW-DF2": 450.0, "PBEsol": 451.0}, {"member": "Si₀.₇₅Ge₀.₂₅, at the two atoms of one dimer (bare Si and bare Si)", "note": "Here it's the highest heavy-atom stretch of SiH₃ on Si.", "r²SCAN+rVV10": 466.0, "rev-vdW-DF2": 450.0, "PBEsol": 453.0}], "agreement": {"margin": 10.0, "all methods": {"on_each_member's_sign": {"agree": 4, "disagree": 0}, "on_each_pair's_order": {"agree": 0, "disagree": 0, "too_close_to_tell": 6}}, "rev-vdW-DF2 against r²SCAN+rVV10": {"on_each_member's_sign": {"agree": 4, "disagree": 0}, "on_each_pair's_order": {"agree": 0, "disagree": 0, "too_close_to_tell": 6}, "mean_difference": -15.8, "mean_absolute_difference_as_percent_of_the_mean_size": 3.4, "mean_absolute_difference_in_changes_between_members_as_percent_of_their_mean_size": null}, "PBEsol against r²SCAN+rVV10": {"on_each_member's_sign": {"agree": 4, "disagree": 0}, "on_each_pair's_order": {"agree": 0, "disagree": 0, "too_close_to_tell": 6}, "mean_difference": -14.2, "mean_absolute_difference_as_percent_of_the_mean_size": 3.1, "mean_absolute_difference_in_changes_between_members_as_percent_of_their_mean_size": null}}}]}